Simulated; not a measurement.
{"formula": "C13H14N2O5S", "space_group": "P-1", "property": "spin–orbit splittings at the band edges", "method": {"name": "r²SCAN with spin–orbit coupling", "program": "dft", "known_error": "In our tests on 11 semiconductors with no atom heavier than tellurium, r²SCAN's split-off energies were typically 5% under the measured ones (in Carrier and Wei, arXiv:cond-mat/0403409), while its gaps are usually too narrow, and its spin splittings have had only one test against measurement (Sakano et al., arXiv:1205.3005)."}, "notes": ["The bands, and so the gap, were made self-consistent with spin–orbit coupling, with no atom moved.", "The crystal has an inversion, which with time reversal keeps every level twofold, so no band's spins are split.", "Coordinates of k are in the reciprocal axes of the conventional cell.", "The remaining notes are on the crystal's structure and ground state.", "In a crystal of molecules, the gap in r²SCAN+rVV10 was typically 35 to 45% narrower than by G₀W₀ in our tests."], "structure": {"cell": {"a": 7.291, "b": 8.841, "c": 11.132, "alpha": 92.5, "beta": 107.89, "gamma": 97.27}, "sites": [["C", "2i", 0.0641, 0.3013, 0.4451], ["C", "2i", 0.1595, 0.7792, 0.1709], ["C", "2i", 0.1714, 0.7098, 0.0614], ["C", "2i", 0.1917, 0.9399, 0.1933], ["C", "2i", 0.1965, 0.0199, 0.3071], ["C", "2i", 0.2158, 0.7994, 0.9695], ["C", "2i", 0.232, 0.0261, 0.0989], ["C", "2i", 0.238, 0.1755, 0.3231], ["C", "2i", 0.2446, 0.9591, 0.9879], ["C", "2i", 0.2604, 0.2632, 0.2213], ["C", "2i", 0.3192, 0.2973, 0.7177], ["C", "2i", 0.3529, 0.3833, 0.8432], ["C", "2i", 0.4203, 0.3046, 0.5263], ["H", "2i", 0.0258, 0.7967, 0.5355], ["H", "2i", -0.0104, 0.3406, 0.3537], ["H", "2i", 0.093, 0.3933, 0.5194], ["H", "2i", 0.1305, 0.7113, 0.2435], ["H", "2i", 0.151, 0.5862, 0.0451], ["H", "2i", 0.1718, 0.956, 0.3831], ["H", "2i", 0.2743, 0.8014, 0.8118], ["H", "2i", 0.2305, 0.4464, 0.8352], ["H", "2i", 0.2989, 1.003, 0.7014], ["H", "2i", 0.2761, 0.0295, 0.9175], ["H", "2i", 0.3544, 0.303, 0.9149], ["H", "2i", 0.3778, 0.8592, 0.6568], ["H", "2i", 0.4857, 0.466, 0.8717], ["H", "2i", 0.4646, 0.5509, 0.3118], ["O", "2i", 0.2067, 0.1764, 0.682], ["O", "2i", 0.2286, 0.7263, 0.8656], ["O", "2i", 0.2594, 0.1821, 0.1135], ["O", "2i", 0.2779, 0.4024, 0.2213], ["O", "2i", 0.3598, 0.9133, 0.7301], ["N", "2i", 0.2476, 0.2579, 0.4385], ["N", "2i", 0.4203, 0.3653, 0.6438], ["S", "2i", 0.3643, 0.7001, 0.4977]], "relaxed_in": "r²SCAN+rVV10", "starting_structure": "a measured one from the Crystallography Open Database"}, "values": {"r²SCAN_gap_without_the_coupling_eV": 2.67, "r²SCAN_gap_with_the_coupling_eV": 2.67, "valence_top_at": "zone-boundary point k = (−0.5, 0.5, 0.5)", "conduction_bottom_at": "zone-boundary point k = (0.5, 0, −0.5)", "valence_spin_splitting_meV": 0, "valence_spin_splitting_coefficient_α_eV_Å": 0, "conduction_spin_splitting_meV": 0, "conduction_spin_splitting_coefficient_α_eV_Å": 0}, "ground_state": {"method": "r²SCAN+rVV10", "program": "dft", "energy_above_hull_meV_per_atom": 199, "magnetic_order": "none"}, "notes_on_the_results": {"notes": ["Without the coupling, neither edge is a threefold level that lies clear of the other bands, so no split-off energy is given.", "The remaining notes are on the crystal's structure and ground state.", "Its volume ends 7% smaller than in the measured structure from which it began. The calculation leaves out thermal and zero-point expansion."]}, "run_times": {"this_property": ["r²SCAN single point, 2 runs (70 atoms): 17 s (18 k-points) and 35 s (60 k-points) on 16 vCPUs (Intel Xeon).", "r²SCAN single point with band energies, 3 runs (70 atoms, 18 k-points): from 17 s (bands at 15 k-points) to 79 s (bands at 96 k-points) on 16 vCPUs (Intel Xeon), summing to 2.1 min.", "r²SCAN+SOC single point with band energies (70 atoms, 18 k-points, with a search for the band edges over many further k-points): 53 s on 16 vCPUs (Intel Xeon).", "Together these used 61 vCPU-minutes."]}}